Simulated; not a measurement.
{"molecule": "Hf(NMe2)2(OH)2", "what": "The cross section and rate for the ionisation of bis(dimethylamido)dihydroxohafnium by electrons, with its polarisability, in the gas", "formula": "C4H14HfN2O2", "ligands": {"NMe2": "dimethylamido", "OH": "hydroxo"}, "about": "Each species is calculated as one molecule in vacuum, in its lowest form found. Molecules are chosen to fill series, and some have never been made.", "series": ["The ions of M(NMe2)2(OH)2, in the gas", "The ions of Hf(OH)2X2, in the gas", "The ions of Hf(NMe2)2X2, in the gas", "The ions of Hf(NMe2)ₙ(OH)2, in the gas", "The ions of Hf(NMe2)₄₋ₙ(OH)ₙ, in the gas", "The ions of Hf(NMe2)2(OH)ₙ, in the gas"], "method": {"structure": "The lowest form found of the neutral, a singlet, from starts that the learned potential OrbMol-v2 proposed. It was relaxed in ωB97X-D3(BJ), in PySCF.", "cross_section": "The binary-encounter-Bethe (BEB) model of Kim and Rudd (Phys. Rev. A 50, 3954), a formula with no fitted constant, on the binding and kinetic energies of Hartree–Fock orbitals from PySCF 2.15.1. Those are in def2-TZVP. The level with the largest share (97%) of the orbital that ωB97X-D3(BJ)'s ion lacks is moved to ωB97M-V's vertical ionisation energy, as is any that lies above that, and the others keep Hartree–Fock's energies, which are often too deep. The rates depend strongly on those levels, so they're rougher than the peak. It's the total over all the ions that a collision gives, but leaves out excitation followed by autoionisation. Orbitals of like energies are listed together. Atoms beyond Ne have that basis uncontracted, and SBKJC core potentials, after Huo and Kim (Chem. Phys. Lett. 319, 576). Ionisation from those cores is left out.", "on_G₀W₀'s_levels": "The same sum, on ωB97X-D3(BJ)'s orbitals in that basis, with their binding energies from PySCF's G₀W₀ (density-fitted, by analytic continuation), and with no level moved. Each estimates a band of the photoelectron spectrum, without spin–orbit coupling, though beyond about 20 eV a real band often breaks up into satellites. Levels that DFT puts deeper than 40 eV only keep DFT's energies, and are marked so. A level's make-up is Löwdin's, in the free atoms' orbitals.", "dipole_and_polarisability": "ωB97M-V without its VV10 term, in PySCF, with all electrons in x2c-TZVPPall and diffuse functions. The polarisability is the electronic part alone, from the dipole in small static fields."}, "checks_against_measurements": ["On 1 measured peak cross section of a transition metal's compound, BEB on Hartree–Fock's levels is off by 0.30 Å² (2.0%), but that is too few to judge. BEB on G₀W₀'s levels is off by 9.7%.", "The rates, and the cross sections away from the peak, aren't checked.", "On 23 measured first photoelectron bands of transition metals' compounds (mostly closed shells), G₀W₀ is off by a mean of 0.25 eV (2.6%) and at most 0.7 eV, which passes the limit of 5% that was set beforehand. Their deeper levels aren't checked.", "On 16 measured polarisabilities (of hydrides, halides, three metallocenes and OsO4), ωB97M-V is off by a mean of 0.31 Å³ (3.6%), which passes the limit of 6% that was set beforehand, as do its trends. It had no case like this one, so this counts as unchecked."], "vertical_ionisation_energy_eV": {"ωB97M-V": 7.72, "PBE0-D3(BJ)": 7.31, "r²SCAN-D4": 7.07, "B2GP-PLYP-D3(BJ)": 7.56}, "Hartree–Fock_orbitals_[binding_eV,kinetic_eV,electrons]": [[8.8, 40.9, 2, "moved to the ionisation energy"], [9.4, 38.9, 2], [12.2, 42.8, 4], [13.0, 57.7, 2], [13.4, 53.0, 4], [13.6, 37.3, 4], [13.8, 51.2, 2], [14.4, 27.4, 4], [16.0, 33.8, 4], [16.5, 27.2, 6], [16.9, 30.0, 2], [17.9, 54.7, 2], [18.4, 51.2, 2], [22.1, 39.7, 4], [25.5, 36.7, 4], [31.6, 47.1, 4], [34.5, 73.9, 4], [44.7, 43.1, 6], [81.0, 33.1, 2], [305.9, 436.0, 8], [422.1, 601.9, 4], [558.5, 794.4, 4]], "BEB_cross_section_Å²": {"8 eV": 0.0554, "10 eV": 0.559, "12 eV": 1.23, "15 eV": 3.01, "20 eV": 7.67, "30 eV": 14.9, "50 eV": 21.2, "70 eV": 22.9, "100 eV": 22.7, "200 eV": 18.5, "500 eV": 11.1, "1000 eV": 6.75}, "its_peak": {"eV": 80, "Å²": 23.1}, "BEB_rate_coefficient_for_Maxwellian_electrons_m³_per_s": {"kT = 2 eV": {"value": 7.5e-16, "with_the_methods'_highest_and_lowest_ionisation_energies": [7.5e-16, 1e-15]}, "kT = 3 eV": {"value": 4.9e-15, "with_the_methods'_highest_and_lowest_ionisation_energies": [4.9e-15, 5.9e-15]}, "kT = 5 eV": {"value": 2.9e-14, "with_the_methods'_highest_and_lowest_ionisation_energies": [2.9e-14, 3.2e-14]}, "kT = 10 eV": {"value": 1.5e-13, "with_the_methods'_highest_and_lowest_ionisation_energies": [1.5e-13, 1.6e-13]}}, "on_G₀W₀'s_levels": {"G₀W₀_levels_[binding_eV,kinetic_eV,electrons,make-up]": [[7.9, 42.3, 2, "72% N 2p"], [8.4, 40.1, 2, "61% N 2p"], [10.9, 50.2, 2, "35% O 2p, 32% N 2p"], [11.1, 43.9, 2, "39% N 2p"], [11.3, 57.9, 2, "87% O 2p"], [11.7, 53.8, 4, "74% O 2p"], [12.1, 52.5, 2, "77% O 2p"], [12.8, 34.5, 4, "52% C 2p, 32% H 1s"], [13.6, 28.0, 4, "59% C 2p, 38% H 1s"], [14.8, 34.8, 4, "48% C 2p, 28% N 2p"], [15.2, 27.6, 6, "51% C 2p, 25% H 1s"], [15.5, 31.9, 2, "44% C 2p, 23% H 1s"], [16.2, 56.1, 2, "68% O 2p"], [16.7, 50.8, 2, "64% O 2p"], [19.6, 40.8, 4, "32% H 1s, 22% C 2p"], [22.6, 37.9, 4, "48% C 2s, 32% H 1s"], [26.8, 47.7, 4, "41% N 2s, 27% C 2s"], [29.7, 74.6, 4, "73% O 2s"], [40.4, 42.9, 6, "95% Hf 5p", "DFT's"], [72.5, 33.5, 2, "97% Hf 5s", "DFT's"], [279.8, 435.5, 8, "99% C 1s", "DFT's"], [391.1, 601.4, 4, "100% N 1s", "DFT's"], [522.2, 793.8, 4, "100% O 1s", "DFT's"]], "BEB_cross_section_Å²": {"8 eV": 0.0189, "10 eV": 0.683, "12 eV": 1.64, "15 eV": 4.34, "20 eV": 10.1, "30 eV": 18.3, "50 eV": 25.0, "70 eV": 26.6, "100 eV": 26.1, "200 eV": 20.9, "500 eV": 12.4, "1000 eV": 7.54}, "its_peak": {"eV": 76, "Å²": 26.7}, "BEB_rate_coefficient_for_Maxwellian_electrons_m³_per_s": {"kT = 2 eV": 9.8e-16, "kT = 3 eV": 6.6e-15, "kT = 5 eV": 3.8e-14, "kT = 10 eV": 1.9e-13}, "agreement": "Its first level, at 7.90 eV, is 2% above ωB97M-V's vertical ionisation energy. Its peak is 16% above that on Hartree–Fock's levels, and its rate at kT = 3 eV is 34% above theirs."}, "in_ωB97M-V": {"dipole_moment_D": 0.24, "mean_polarisability_Å³": 17.8}, "atoms_in_ωB97X-D3(BJ)_Å": "Hf 0.000 0.000 0.000; C -1.670 -2.228 -1.455; N -0.417 -1.517 -1.305; C 0.606 -1.979 -2.222; H -2.095 -2.109 -2.471; H -1.546 -3.316 -1.279; H -2.413 -1.856 -0.732; H 0.833 -3.055 -2.078; H 1.547 -1.424 -2.066; H 0.310 -1.841 -3.281; C 2.972 0.436 0.949; N 1.834 -0.443 0.782; C 2.081 -1.789 1.265; H 3.861 0.060 0.404; H 2.741 1.440 0.561; H 3.262 0.541 2.013; H 1.195 -2.427 1.108; H 2.317 -1.806 2.348; H 2.928 -2.268 0.733; O -1.438 -0.041 1.313; H -1.861 0.030 2.166; O 0.213 1.736 -0.859; H 0.091 2.412 -1.521", "run_times": ["ωB97X-D3(BJ) relaxations of a neutral species, with its vibrations, and its single points in four functionals and with spin–orbit coupling, and its ions at that structure, its Hartree–Fock orbitals and its dipole in small fields, in PySCF (23 atoms): 1,150 s on 16 vCPUs (AMD EPYC).", "ωB97X-D3(BJ) single points of a neutral and its cation, with the neutral's Hartree–Fock orbitals and G0W0 levels, in PySCF (23 atoms): 321 s on 16 vCPUs (AMD EPYC)."]}